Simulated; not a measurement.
{"formula": "Ag3(NO3)2(N3)", "space_group": "Cmc2_1", "property": "surface energy and band edges", "of": {"face": "(1 1 0)", "termination": "O, with O at 0.12 Å, N (out of AgNO) at 0.38 Å, AgO (out of AgNO) at 1.11 Å and AgNO2 at 2.23 Å beneath it as cut"}, "method": {"name": "r²SCAN on a slab, with HSE06 for the band edges that are marked so", "program": "dft", "known_error": "In our tests on ten faces, ionisation energies were on average 0.4 eV off in HSE06 and 0.8 in r²SCAN, and up to 1.1 and 1.7 too low (MgO), and seven faces' affinities 0.3 and 0.4 eV off on average, and up to 0.9 and 1.2; the surface energy is untested."}, "notes": ["The cut isn't flat, but goes round some atoms.", "The cut breaks 6.0 Ag–O (2.33 to 2.61 Å) and 3.0 Ag–N (2.32 Å) bonds per nm², for the two new faces together.", "The slab is bare and stoichiometric. A learned potential (PET-OMat) chose its cut and starting positions, from which r²SCAN relaxed it, with its middle held. A reconstruction may have been missed.", "The remaining notes are on the crystal's structure and ground state.", "r²SCAN makes azides too stable beside N₂. So an azide can seem stable though the real one would release energy by giving off N₂.", "r²SCAN puts Cu's and Ag's filled d levels too high, so such a compound's gap is typically 0.8 to 1.5 eV too narrow, and can close."], "values": {"surface_energy_J_per_m2": 0.28, "ionisation_energy_eV": 6.52, "electron_affinity_eV": 4.07, "ionisation_energy_hse06_eV": 7.19, "electron_affinity_hse06_eV": 3.62, "gap_at_face_eV": 2.45, "tensile_surface_stress_averaged_over_directions_N_per_m": -0.2, "outer_atoms_move_out_from_slab_middle_A": {"O": 0.0}}, "structure": {"cell": {"a": 13.205, "b": 5.857, "c": 9.278}, "sites": [["Ag", "4a", 0, 0.0774, 0], ["Ag", "8b", 0.1374, 0.4087, 0.4387], ["N", "4a", 0, 0.2939, 0.5876], ["N", "4a", 0, 0.3234, 0.713], ["N", "4a", 0, 0.3585, 0.8378], ["N", "8b", 0.1979, 0.1288, 0.1697], ["O", "8b", 0.1122, 0.1676, 0.2238], ["O", "8b", 0.2016, 0.0614, 0.0399], ["O", "8b", 0.2235, 0.3416, 0.7399]], "relaxed_in": "r²SCAN", "starting_structure": "a measured one from the Crystallography Open Database", "slab": {"atoms": 84, "thickness_A": 16.1, "surface_cell": {"a": 7.22, "b": 9.28, "gamma": 90.0}}}, "ground_state": {"method": "r²SCAN", "program": "dft", "energy_above_hull_meV_per_atom": 168, "magnetic_order": "none"}, "notes_on_the_results": {"notes": ["Another cut of this face gives 0.21 J/m²."]}, "run_times": {"this_property": ["The learned potential PET-OMat, first guess at the structure, which DFT may not use (28 atoms): 10 s on 4 vCPUs (AMD EPYC).", "The learned potential PET-OMat, screening and relaxations of candidate slabs, 3 runs (at most 128 atoms): from 6.7 min (1 face) to 20 min (13 faces) on 16 vCPUs, summing to 34 min.", "r²SCAN relaxation in a fixed cell, 12 runs (cell with vacuum): from 36 s (56 atoms, 6 k-points, 9 steps) to 2.0 min (168 atoms, 4 k-points, 7 steps) on 16 vCPUs (AMD EPYC), summing to 15 min.", "r²SCAN single point, 17 runs: from 14 s (56 atoms, 6 k-points, cell with vacuum) to 1.9 min (168 atoms, 6 k-points, cell with vacuum) on 16 vCPUs (AMD EPYC), summing to 11 min.", "r²SCAN single point, 5 runs: from 25 s (28 atoms, 48 k-points) to 53 s (56 atoms, 4 k-points, cell with vacuum) on 4 vCPUs (AMD EPYC), summing to 3.4 min.", "r²SCAN single point with band energies, 6 runs (cell with vacuum): from 63 s (84 atoms, 9 k-points, bands at 14 k-points) to 4.1 min (168 atoms, 6 k-points, bands at 12 k-points) on 16 vCPUs (AMD EPYC), summing to 13 min.", "r²SCAN single point with band energies, 2 runs (28 atoms, bands at 1 k-point): 19 s (32 k-points) and 22 s (45 k-points) on 4 vCPUs (AMD EPYC).", "HSE06 single point with band energies (28 atoms, 45 k-points, bands at 2 k-points): 37 s on 16 vCPUs (AMD EPYC).", "HSE06 single point, 6 runs (cell with vacuum): from 64 s (56 atoms, 4 k-points) to 2.0 min (112 atoms, 2 k-points) on 16 vCPUs (AMD EPYC), summing to 10 min.", "Together these used 23 vCPU-hours.", "These runs were for 6 cuts of its faces together."]}}